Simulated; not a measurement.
{"formula": "Ba5Ho8Mn4O21", "space_group": "I4/m", "property": "orbital make-up of the electronic states", "method": {"name": "r²SCAN+U (U = 1.7 eV on Mn), with Löwdin's projections of the states", "program": "our DFT code", "known_error": "In our tests on eleven compounds of Cr to Ni, VASP's U, which acts on other orbitals than our DFT code's, gave the d states 1 to 9 points more of the valence edge, in one made the lowest empty state another band's, and moved the d states' centre up by up to 0.4 eV and the anion's p down by up to 0.6 in the five where those were compared, while another choice of orbitals often changes a share by 10 to 60% of itself."}, "notes": ["Our DFT code projects the states on free atoms' orbitals, made orthogonal by Löwdin's method, and our own script averages over energy, so counts and shares are approximate.", "A shell's centre is the mean energy of the middle 80% of its filled states, over all its element's atoms, and its marks are the means around their 10% and 90% points. Its count includes its share of the bonds, so a formally empty shell has one too.", "What a shell has below the lowest energy that is counted, as in the 2s bands of N, O and F, is left out, so its count can be short.", "Energies are from the valence-band top, and states are counted down to −12 eV, or −17 for Ba 5p. A shell may have gaps between its marks, so its centre is a mean and needn't be a level. Weight in a distant band can pull a mark far out, and the centre too.", "The U lowers the filled states of the shell that it acts on and raises the empty ones, so these figures depend on its size.", "The shares of the highest filled and the lowest empty state are means over any states that are degenerate with them. Those within 0.3 eV can differ, since a flatter band nearby can outweigh that state.", "The rest of the states lies in shells that aren't named, such as most elements' outer s, or in no orbital, as between the atoms. Most metals' empty p shells aren't projected on, so their neighbours' counts and shares take in part of that weight.", "The empty d shell of Ba is projected on for the shares, and not for the counts.", "The d shells of Ba and Ho are wide enough to take in part of the neighbours' states, so their weight in the filled states can be too high.", "These states are calculated without spin–orbit coupling, which would split Ba 5p.", "The remaining notes are on the crystal's structure and ground state.", "Ho is calculated as trivalent, with its 4f electrons held in the core, so their moment and levels are left out. Its PAW file is pslibrary's, regenerated with an added f projector that was set by agreement with VASP.", "In our tests on oxides of divalent Mn or Ni, the gap in r²SCAN with a U was mostly too narrow, by up to 1.8 eV.", "r²SCAN+U can choose the wrong magnetic order, or give one to a crystal that really has none."], "caution": "The crystal's structure or ground state is in some doubt; see the notes after the results.", "structure": {"cell": {"a": 13.805, "c": 5.724}, "sites": [["Ba", "2a", 0, 0, 0], ["Ba", "8h", 0.1396, 0.4649, 0], ["Ho", "8h", 0.1699, 0.7521, 0], ["Ho", "8h", 0.3583, 0.5887, 0], ["Mn", "8h", 0.04, 0.2485, 0], ["O", "2b", 0, 0, 0.5], ["O", "8h", 0.0395, 0.6278, 0], ["O", "16i", 0.0489, 0.8227, 0.252], ["O", "16i", 0.1493, 0.2568, 0.2513]], "relaxed_in": "r²SCAN+U (U = 1.7 eV on Mn)", "starting_structure": "a measured one from the Crystallography Open Database"}, "values": {"filled_shells": {"Ba 5p": {"electrons_per_atom": 5.8, "centre_eV": -12.55, "lower_mark_eV": -12.8, "upper_mark_eV": -11.8}, "Ho 5d": {"electrons_per_atom": 1.3, "centre_eV": -4.06, "lower_mark_eV": -5.3, "upper_mark_eV": -2.5}, "Mn 3d": {"electrons_per_atom": 5.2, "centre_eV": -3.01, "lower_mark_eV": -5.1, "upper_mark_eV": -0.5}, "O 2p": {"electrons_per_atom": 5.1, "centre_eV": -3.38, "lower_mark_eV": -4.9, "upper_mark_eV": -1.9}}, "shares_within_0.3_eV_of_the_valence_band_top_percent": {"Mn 3d": 49, "O 2p": 43, "Ho 5d": 4, "the rest": 5}, "shares_within_0.3_eV_of_the_conduction_band_bottom_percent": {"Ba 5d": 35, "Ho 5d": 33, "Mn 3d": 17, "O 2p": 10, "the rest": 5}, "shares_of_the_highest_filled_state_percent": {"Mn 3d": 48, "O 2p": 45, "Ho 5d": 3, "the rest": 4}, "shares_of_the_lowest_empty_state_percent": {"Ho 5d": 37, "Ba 5d": 31, "Mn 3d": 18, "O 2p": 10, "the rest": 5}}, "ground_state": {"method": "r²SCAN+U", "program": "our DFT code", "energy_above_hull_meV_per_atom": 0, "magnetic_order_without_4f_moments": "antiferromagnetic"}, "notes_on_the_results": {"notes": ["The highest energy at which Ba 5p holds most of the states is −12.17 eV, and the next band begins 6.30 eV above that.", "The remaining notes are on the crystal's structure and ground state.", "In rougher runs, whose k-points may differ, another magnetic order lies only 2.2 meV per Mn above the one that is given, and has a gap in r²SCAN+U that is about 0.3 eV narrower."]}, "run_times": {"this_property": ["Our DFT code, r²SCAN+U single point with density of states, 2 runs (76 atoms, 3×3×3 k-mesh, 6×6×6 k-mesh for the density of states, spin-polarised): 26 to 27 min each on 16 vCPUs (AMD EPYC).", "Of these, the runs added for the analysis of the shells (methods run: r²SCAN+U) used 6.8 vCPU-hours.", "Of these, the runs added for the analysis of the band edges (methods run: r²SCAN+U) used 7.3 vCPU-hours.", "A calculation may also rest on runs that weren't added for it."]}}